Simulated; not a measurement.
{"formula": "C30H40Br2O2S2", "space_group": "P-1", "property": "band gap", "method": {"name": "HSE06, without phonons or spin–orbit coupling, but for the values that name the coupling", "program": "dft", "known_error": ""}, "notes": ["Coordinates of k are in the reciprocal axes of the conventional cell."], "structure": {"cell": {"a": 4.507, "b": 7.755, "c": 20.233, "alpha": 97.87, "beta": 93.56, "gamma": 91.56}, "sites": [["C", "2i", 0.0044, 0.4166, 0.2015], ["C", "2i", 0.0071, 0.1911, 0.5614], ["C", "2i", 0.0446, 0.4607, 0.9096], ["C", "2i", 0.0429, 0.7301, 0.1136], ["C", "2i", 0.145, 0.6898, 0.7531], ["C", "2i", 0.1746, 0.8673, 0.7587], ["C", "2i", 0.2018, 0.5507, 0.8584], ["C", "2i", 0.1993, 0.8164, 0.0613], ["C", "2i", 0.2705, 0.0095, 0.0837], ["C", "2i", 0.2871, 0.5047, 0.4485], ["C", "2i", 0.3387, 0.6501, 0.4969], ["C", "2i", 0.3438, 0.9221, 0.7081], ["C", "2i", 0.383, 0.1998, 0.3971], ["C", "2i", 0.4401, 0.7917, 0.6628], ["C", "2i", 0.4452, 0.3538, 0.4507], ["H", "2i", 0.0898, 0.5406, 0.2295], ["H", "2i", 0.0595, 0.7993, 0.0144], ["H", "2i", 0.0986, 0.0621, 0.5544], ["H", "2i", 0.075, 0.9557, 0.7964], ["H", "2i", 0.1144, 0.7918, 0.3932], ["H", "2i", 0.0662, 0.0807, 0.0912], ["H", "2i", 0.159, 0.1996, 0.8739], ["H", "2i", 0.1537, 0.4673, 0.0763], ["H", "2i", 0.117, 0.5054, 0.4084], ["H", "2i", 0.1872, 0.2899, 0.5655], ["H", "2i", 0.1907, 0.4693, 0.9554], ["H", "2i", 0.1975, 0.3465, 0.1833], ["H", "2i", 0.1866, 0.7439, 0.1599], ["H", "2i", 0.145, 0.1924, 0.3815], ["H", "2i", 0.2997, 0.6763, 0.8825], ["H", "2i", 0.3868, 0.4725, 0.8403], ["H", "2i", 0.4047, 0.7485, 0.0501], ["H", "2i", 0.3915, 0.0689, 0.0469], ["H", "2i", 0.406, 0.0301, 0.1311], ["H", "2i", 0.4328, 0.0789, 0.417], ["O", "2i", 0.1887, 0.7998, 0.4961], ["S", "2i", 0.3233, 0.5947, 0.6851], ["Br", "2i", 0.4318, 0.1611, 0.7055]], "relaxed_in": "r²SCAN+rVV10", "starting_structure": "a measured one from the Crystallography Open Database"}, "values": {"band_gap_eV": 3.98, "gap_type": "direct", "valence_top_at": "zone-boundary point k = (0.5, −0.5, 0)", "conduction_bottom_at": "zone-boundary point k = (0.5, −0.5, 0)", "least_direct_gap_eV": 3.98, "band_gap_with_spin_orbit_eV": 3.98}, "ground_state": {"method": "r²SCAN+rVV10", "program": "dft", "energy_above_hull_meV_per_atom": 132, "band_gap_eV": 3.14, "magnetic_order": "none"}, "notes_on_the_results": {"notes": ["Spin–orbit coupling doesn't change the gap in r²SCAN on this structure, and so is taken not to change HSE06's."]}, "run_times": {"this_property": ["HSE06 single point with band energies (76 atoms, 12 k-points, bands at 7 k-points): 32 s on 32 vCPUs (Intel Xeon).", "r²SCAN single point, 2 runs (76 atoms): 10 s (15 k-points) and 21 s (64 k-points) on 16 vCPUs (Intel Xeon).", "r²SCAN single point with band energies, 3 runs (76 atoms, 15 k-points): from 16 s (bands at 15 k-points) to 50 s (bands at 77 k-points) on 16 vCPUs (Intel Xeon), summing to 87 s.", "r²SCAN+SOC single point with band energies (76 atoms, 15 k-points, with a search for the band edges over many further k-points): 25 s on 16 vCPUs (Intel Xeon).", "Together these used 55 vCPU-minutes.", "Of these, the runs added for a study of the band edges with spin–orbit coupling (methods run: r²SCAN, r²SCAN+SOC) used 38 vCPU-minutes.", "A calculation may also rest on runs that weren't added for it."]}}